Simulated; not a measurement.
{"series": "The ions of RuOClₙ, in the gas", "what_changes": "the number of Cl ligands, n", "about": "These values are gathered from the members' own records, and the series may have further members that aren't given here. A pair of members is compared in the methods that have both. The methods disagree on it if two put it in opposite orders, each by more than any stated margin, and it's otherwise too close to tell if one is within that margin. Signs are counted likewise. A percentage is null where the mean size is within the margin. Agreement between methods doesn't show that they're right.", "quantities": [{"quantity": "the vertical ionisation energy, in eV", "methods_and_checks": ["Single points in PySCF, in a triple-zeta basis with diffuse functions (quadruple zeta for CCSD(T)), on ωB97X-D3(BJ) structures, with a shared spin–orbit shift and, unless the value is vertical, zero-point energy. A member may never have been made. The check that follows covers only the members that are marked as within it. On 24 measured vertical ionisation energies of transition metals' compounds (d⁰ and d¹⁰ halides and oxides, metallocenes and two carbonyls), ωB97M-V is off by a mean of 0.22 eV (2.3%), which passes the limit of 5% that was set beforehand, as do its trends."], "members": [{"member": "RuO", "note": "It's within the check.", "ωB97M-V": 8.41, "PBE0-D3(BJ)": 8.65, "r²SCAN-D4": 8.79, "B2GP-PLYP-D3(BJ)": 8.48, "CCSD(T)": 8.56}, {"member": "RuOCl", "note": "The methods disagree on the spin of RuOCl: the doublet is lower in ωB97M-V, by up to 0.06 eV. The relaxed RuOCl is taken as the quartet in every method. The run of RuOCl⁺ at the neutral's structure with spin–orbit coupling didn't converge in its own spin, so its values lack that shift.", "ωB97M-V": 9.65, "PBE0-D3(BJ)": 9.64, "r²SCAN-D4": 9.52, "B2GP-PLYP-D3(BJ)": 9.33, "CCSD(T)": 9.5}, {"member": "RuOCl2", "note": "The methods disagree on the spin of RuOCl2: the triplet is lower in r²SCAN-D4, by up to 0.03 eV. The relaxed RuOCl2 is taken as the singlet in every method. In the reference determinant of B2GP-PLYP-D3(BJ), RuOCl2⁺ at the neutral's structure is a mixture of spins (⟨S²⟩ is 1.00, against 0.75 for a pure doublet), which makes B2GP-PLYP-D3(BJ) less sure. Its own record has more doubts.", "ωB97M-V": 10.07, "PBE0-D3(BJ)": 9.83, "r²SCAN-D4": 9.5, "B2GP-PLYP-D3(BJ)": 10.08, "CCSD(T)": 9.81}, {"member": "RuOCl3", "ωB97M-V": 10.21, "PBE0-D3(BJ)": 9.87, "r²SCAN-D4": 9.48, "B2GP-PLYP-D3(BJ)": 9.7, "CCSD(T)": 9.9}, {"member": "RuOCl4", "ωB97M-V": 10.88, "PBE0-D3(BJ)": 10.41, "r²SCAN-D4": 10.05, "B2GP-PLYP-D3(BJ)": 10.42, "CCSD(T)": 10.66}], "agreement": {"margin": 0.05, "all methods": {"on_each_member's_sign": {"agree": 5, "disagree": 0}, "on_each_pair's_order": {"agree": 7, "disagree": 1, "too_close_to_tell": 2}}, "PBE0-D3(BJ) against ωB97M-V": {"on_each_member's_sign": {"agree": 5, "disagree": 0}, "on_each_pair's_order": {"agree": 9, "disagree": 0, "too_close_to_tell": 1}, "mean_difference": -0.164, "mean_absolute_difference_as_percent_of_the_mean_size": 2.6, "mean_absolute_difference_in_changes_between_members_as_percent_of_their_mean_size": 31.8}, "r²SCAN-D4 against ωB97M-V": {"on_each_member's_sign": {"agree": 5, "disagree": 0}, "on_each_pair's_order": {"agree": 7, "disagree": 0, "too_close_to_tell": 3}, "mean_difference": -0.376, "mean_absolute_difference_as_percent_of_the_mean_size": 5.4, "mean_absolute_difference_in_changes_between_members_as_percent_of_their_mean_size": 54.9}, "B2GP-PLYP-D3(BJ) against ωB97M-V": {"on_each_member's_sign": {"agree": 5, "disagree": 0}, "on_each_pair's_order": {"agree": 9, "disagree": 1}, "mean_difference": -0.242, "mean_absolute_difference_as_percent_of_the_mean_size": 2.8, "mean_absolute_difference_in_changes_between_members_as_percent_of_their_mean_size": 29.6}, "CCSD(T) against ωB97M-V": {"on_each_member's_sign": {"agree": 5, "disagree": 0}, "on_each_pair's_order": {"agree": 10, "disagree": 0}, "mean_difference": -0.158, "mean_absolute_difference_as_percent_of_the_mean_size": 2.2, "mean_absolute_difference_in_changes_between_members_as_percent_of_their_mean_size": 18.7}}}, {"quantity": "the adiabatic ionisation energy, in eV", "methods_and_checks": ["Single points in PySCF, in a triple-zeta basis with diffuse functions (quadruple zeta for CCSD(T)), on ωB97X-D3(BJ) structures, with a shared spin–orbit shift and, unless the value is vertical, zero-point energy. A member may never have been made. Each ion has the lowest form that any start reached. Other isomers weren't searched for, and may lie lower. The check that follows covers only the members that are marked as within it. On 23 measured adiabatic ionisation energies of transition metals' compounds (small oxides, carbonyls, Cp compounds and three monofluorides), ωB97M-V is off by a mean of 0.22 eV (2.9%), which passes the limit of 5% that was set beforehand, as do its trends."], "members": [{"member": "RuO", "note": "The methods disagree on the spin of RuO⁺: the quartet is lower in PBE0-D3(BJ) and r²SCAN-D4, by up to 0.39 eV. The relaxed RuO⁺ is taken as the doublet in every method. In PBE0-D3(BJ) and r²SCAN-D4 the adiabatic ionisation energy is above the vertical one, by up to 0.38 eV in electronic energy, which a method's own lowest structures and states couldn't give. These are single points on ωB97X-D3(BJ)'s, so at least one of the two values is poor there. Its own record has more doubts.", "ωB97M-V": 8.33, "PBE0-D3(BJ)": 8.81, "r²SCAN-D4": 9.14, "B2GP-PLYP-D3(BJ)": 8.44, "CCSD(T)": 8.53}, {"member": "RuOCl", "note": "The methods disagree on the spin of RuOCl: the doublet is lower in ωB97M-V, by up to 0.06 eV. The relaxed RuOCl is taken as the quartet in every method.", "ωB97M-V": 9.03, "PBE0-D3(BJ)": 9.22, "r²SCAN-D4": 9.34, "B2GP-PLYP-D3(BJ)": 8.8, "CCSD(T)": 8.93}, {"member": "RuOCl2", "note": "The methods disagree on the spin of RuOCl2: the triplet is lower in r²SCAN-D4, by up to 0.03 eV. The relaxed RuOCl2 is taken as the singlet in every method. In the reference determinant of CCSD(T), RuOCl2 is a mixture of spins (⟨S²⟩ is 0.45, against 0.00 for a pure singlet), which makes CCSD(T) less sure. Its own record has more doubts.", "ωB97M-V": 9.99, "PBE0-D3(BJ)": 9.75, "r²SCAN-D4": 9.47, "B2GP-PLYP-D3(BJ)": 9.97, "CCSD(T)": 9.77}, {"member": "RuOCl3", "ωB97M-V": 10.01, "PBE0-D3(BJ)": 9.67, "r²SCAN-D4": 9.33, "B2GP-PLYP-D3(BJ)": 9.56, "CCSD(T)": 9.76}, {"member": "RuOCl4", "note": "RuOCl4⁺ has 1 new Cl–Cl contact at a bonding distance (1.98 Å). So this value isn't comparable with an intact ion's. In r²SCAN-D4 and B2GP-PLYP-D3(BJ) the adiabatic ionisation energy is above the vertical one, by up to 0.31 eV in electronic energy, which a method's own lowest structures and states couldn't give. These are single points on ωB97X-D3(BJ)'s, so at least one of the two values is poor there.", "ωB97M-V": 10.09, "PBE0-D3(BJ)": 10.13, "r²SCAN-D4": 10.31, "B2GP-PLYP-D3(BJ)": 10.69, "CCSD(T)": 10.41}], "agreement": {"margin": 0.05, "all methods": {"on_each_member's_sign": {"agree": 5, "disagree": 0}, "on_each_pair's_order": {"agree": 8, "disagree": 0, "too_close_to_tell": 2}}, "PBE0-D3(BJ) against ωB97M-V": {"on_each_member's_sign": {"agree": 5, "disagree": 0}, "on_each_pair's_order": {"agree": 9, "disagree": 0, "too_close_to_tell": 1}, "mean_difference": 0.026, "mean_absolute_difference_as_percent_of_the_mean_size": 2.7, "mean_absolute_difference_in_changes_between_members_as_percent_of_their_mean_size": 46.0}, "r²SCAN-D4 against ωB97M-V": {"on_each_member's_sign": {"agree": 5, "disagree": 0}, "on_each_pair's_order": {"agree": 8, "disagree": 0, "too_close_to_tell": 2}, "mean_difference": 0.028, "mean_absolute_difference_as_percent_of_the_mean_size": 5.4, "mean_absolute_difference_in_changes_between_members_as_percent_of_their_mean_size": 84.7}, "B2GP-PLYP-D3(BJ) against ωB97M-V": {"on_each_member's_sign": {"agree": 5, "disagree": 0}, "on_each_pair's_order": {"agree": 9, "disagree": 0, "too_close_to_tell": 1}, "mean_difference": 0.002, "mean_absolute_difference_as_percent_of_the_mean_size": 3.0, "mean_absolute_difference_in_changes_between_members_as_percent_of_their_mean_size": 54.2}, "CCSD(T) against ωB97M-V": {"on_each_member's_sign": {"agree": 5, "disagree": 0}, "on_each_pair's_order": {"agree": 9, "disagree": 0, "too_close_to_tell": 1}, "mean_difference": -0.01, "mean_absolute_difference_as_percent_of_the_mean_size": 2.3, "mean_absolute_difference_in_changes_between_members_as_percent_of_their_mean_size": 34.7}}}, {"quantity": "the adiabatic electron affinity, in eV", "methods_and_checks": ["Single points in PySCF, in a triple-zeta basis with diffuse functions (quadruple zeta for CCSD(T)), on ωB97X-D3(BJ) structures, with a shared spin–orbit shift and, unless the value is vertical, zero-point energy. A member may never have been made. Each ion has the lowest form that any start reached. Other isomers weren't searched for, and may lie lower. The check that follows covers only the members that are marked as within it. On 36 measured adiabatic electron affinities of transition metals' compounds (mostly oxides and carbonyls, with only two halides), ωB97M-V is off by a mean of 0.20 eV (9.8%), which passes the limit of 12% that was set beforehand, as do its trends."], "members": [{"member": "RuO", "note": "In the reference determinant of B2GP-PLYP-D3(BJ), RuO⁻ is a mixture of spins (⟨S²⟩ is 4.10, against 3.75 for a pure quartet), which makes B2GP-PLYP-D3(BJ) less sure.", "ωB97M-V": 1.32, "PBE0-D3(BJ)": 1.18, "r²SCAN-D4": 1.26, "B2GP-PLYP-D3(BJ)": 1.18, "CCSD(T)": 1.45}, {"member": "RuOCl", "note": "The methods disagree on the spin of RuOCl: the doublet is lower in ωB97M-V, by up to 0.06 eV. The relaxed RuOCl is taken as the quartet in every method.", "ωB97M-V": 2.51, "PBE0-D3(BJ)": 2.44, "r²SCAN-D4": 2.34, "B2GP-PLYP-D3(BJ)": 2.37, "CCSD(T)": 2.49}, {"member": "RuOCl2", "note": "The methods disagree on the spin of RuOCl2: the triplet is lower in r²SCAN-D4, by up to 0.03 eV. The relaxed RuOCl2 is taken as the singlet in every method. In the reference determinant of CCSD(T), RuOCl2 is a mixture of spins (⟨S²⟩ is 0.45, against 0.00 for a pure singlet), which makes CCSD(T) less sure.", "ωB97M-V": 3.11, "PBE0-D3(BJ)": 2.95, "r²SCAN-D4": 2.78, "B2GP-PLYP-D3(BJ)": 2.77, "CCSD(T)": 2.98}, {"member": "RuOCl3", "ωB97M-V": 4.09, "PBE0-D3(BJ)": 3.73, "r²SCAN-D4": 3.44, "B2GP-PLYP-D3(BJ)": 3.7, "CCSD(T)": 3.91}, {"member": "RuOCl4", "ωB97M-V": 4.71, "PBE0-D3(BJ)": 4.48, "r²SCAN-D4": 4.27, "B2GP-PLYP-D3(BJ)": 4.23, "CCSD(T)": 4.44}], "agreement": {"margin": 0.05, "all methods": {"on_each_member's_sign": {"agree": 5, "disagree": 0}, "on_each_pair's_order": {"agree": 10, "disagree": 0}}, "PBE0-D3(BJ) against ωB97M-V": {"on_each_member's_sign": {"agree": 5, "disagree": 0}, "on_each_pair's_order": {"agree": 10, "disagree": 0}, "mean_difference": -0.192, "mean_absolute_difference_as_percent_of_the_mean_size": 6.1, "mean_absolute_difference_in_changes_between_members_as_percent_of_their_mean_size": 8.0}, "r²SCAN-D4 against ωB97M-V": {"on_each_member's_sign": {"agree": 5, "disagree": 0}, "on_each_pair's_order": {"agree": 10, "disagree": 0}, "mean_difference": -0.33, "mean_absolute_difference_as_percent_of_the_mean_size": 10.5, "mean_absolute_difference_in_changes_between_members_as_percent_of_their_mean_size": 17.3}, "B2GP-PLYP-D3(BJ) against ωB97M-V": {"on_each_member's_sign": {"agree": 5, "disagree": 0}, "on_each_pair's_order": {"agree": 10, "disagree": 0}, "mean_difference": -0.298, "mean_absolute_difference_as_percent_of_the_mean_size": 9.5, "mean_absolute_difference_in_changes_between_members_as_percent_of_their_mean_size": 11.1}, "CCSD(T) against ωB97M-V": {"on_each_member's_sign": {"agree": 5, "disagree": 0}, "on_each_pair's_order": {"agree": 10, "disagree": 0}, "mean_difference": -0.094, "mean_absolute_difference_as_percent_of_the_mean_size": 4.6, "mean_absolute_difference_in_changes_between_members_as_percent_of_their_mean_size": 11.5}}}, {"quantity": "the peak of the total cross section for ionisation by electrons, in Å²", "methods_and_checks": ["The binary-encounter-Bethe (BEB) model, on PySCF's Hartree–Fock orbitals with its threshold moved to DFT's ionisation energy, or on G₀W₀'s levels from ωB97X-D3(BJ). Both have core potentials beyond Ne. On 1 measured peak cross section of a transition metal's compound, BEB on Hartree–Fock's levels is off by 0.30 Å² (2.0%), but that is too few to judge."], "members": [{"member": "RuO", "BEB on Hartree–Fock's levels": 6.89, "BEB on G₀W₀'s levels": 8.33}, {"member": "RuOCl", "note": "The methods disagree on the spin of RuOCl: the doublet is lower in ωB97M-V, by up to 0.06 eV. The relaxed RuOCl is taken as the quartet in every method.", "BEB on Hartree–Fock's levels": 8.87, "BEB on G₀W₀'s levels": 10.6}, {"member": "RuOCl2", "note": "The methods disagree on the spin of RuOCl2: the triplet is lower in r²SCAN-D4, by up to 0.03 eV. The relaxed RuOCl2 is taken as the singlet in every method. In the reference determinant of CCSD(T), RuOCl2 is a mixture of spins (⟨S²⟩ is 0.45, against 0.00 for a pure singlet), which makes CCSD(T) less sure.", "BEB on Hartree–Fock's levels": 11.2, "BEB on G₀W₀'s levels": 13.2}, {"member": "RuOCl3", "BEB on Hartree–Fock's levels": 13.7, "BEB on G₀W₀'s levels": 16.3}, {"member": "RuOCl4", "BEB on Hartree–Fock's levels": 16.5, "BEB on G₀W₀'s levels": 19.7}], "agreement": {"BEB on G₀W₀'s levels against BEB on Hartree–Fock's levels": {"on_each_member's_sign": {"agree": 5, "disagree": 0}, "on_each_pair's_order": {"agree": 10, "disagree": 0}, "mean_difference": 2.19, "mean_absolute_difference_as_percent_of_the_mean_size": 19.2, "mean_absolute_difference_in_changes_between_members_as_percent_of_their_mean_size": 18.3}}}, {"quantity": "the mean static electronic polarisability, in Å³", "methods_and_checks": ["ωB97M-V without its VV10 term, in PySCF, with all electrons in x2c-TZVPPall and diffuse functions. The polarisability is the electronic part alone, from the dipole in small static fields. The check that follows covers only the members that are marked as within it. On 16 measured polarisabilities (of hydrides, halides, three metallocenes and OsO4), ωB97M-V is off by a mean of 0.31 Å³ (3.6%), which passes the limit of 6% that was set beforehand, as do its trends."], "members": [{"member": "RuO", "ωB97M-V": 7.04}, {"member": "RuOCl", "note": "The methods disagree on the spin of RuOCl: the doublet is lower in ωB97M-V, by up to 0.06 eV. The relaxed RuOCl is taken as the quartet in every method.", "ωB97M-V": 8.23}, {"member": "RuOCl2", "note": "The methods disagree on the spin of RuOCl2: the triplet is lower in r²SCAN-D4, by up to 0.03 eV. The relaxed RuOCl2 is taken as the singlet in every method. In the reference determinant of CCSD(T), RuOCl2 is a mixture of spins (⟨S²⟩ is 0.45, against 0.00 for a pure singlet), which makes CCSD(T) less sure.", "ωB97M-V": 10.4}, {"member": "RuOCl3", "ωB97M-V": 13.1}, {"member": "RuOCl4", "ωB97M-V": 15.6}]}]}